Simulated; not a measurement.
{"title": "Selective deposition: the packing of a layer of SiMe₃Cl [chlorotrimethylsilane] on amorphous Al₂O₃ with 7.2 OH per nm²", "series": [{"series": "Selective deposition: a layer of SiMe₃Cl [chlorotrimethylsilane] on each surface", "what_changes": "the surface"}, {"series": "Selective deposition: a layer of each inhibitor on amorphous Al₂O₃ with 7.2 OH per nm²", "what_changes": "the inhibitor"}], "layer": "a layer of SiC₃H₉ from SiMe₃Cl, held by Si–O bonds, in place of some of the face's H", "equation": "SiMe₃Cl + H* → SiC₃H₉* + HCl", "notation": "A star marks what is bound to the surface.", "method": {"slab": "The slab was cut from a glass that the learned potential PET-MAD-S 1.6 quenched from the melt, and that r²SCAN+rVV10 relaxed to zero stress. Its lower part is held, and carries three split water molecules. That potential placed the water, and annealed the slab, and r²SCAN+rVV10 then chose among several forms. For this record DFT relaxed all but the 52 held atoms of the slab's 111 (Al₃₆H₁₄O₆₁), in a periodic cell of 10.36 by 10.70 Å at 90° (1.11 nm²) that is 27.5 Å high.", "dft": "Plane-wave PAW DFT, with a cutoff of 540 eV (around which the plane waves fade out), the Γ point alone, Gaussian smearing of 0.01 eV and a dipole correction. Each gas is one molecule in a box, at the same cutoff. Structures were converged on r²SCAN+rVV10's own forces, nearly always to 0.04 eV/Å, and to 0.1 unless a doubt says otherwise, by our optimiser, in which a learned potential only chooses the next point. Each energy is then a single point with a search for lower electronic states, magnetic ones included. The values in HSE06-D3(BJ), optB88-vdW, rev-vdW-DF2 and ωB97M-V are such single points on r²SCAN+rVV10's structures, and not those methods' own minima or saddles.", "form": "Its form is the product of a first reaction on the clean face: exchange of its Cl with the face's O–H. Our rule on r²SCAN+rVV10's rates picked it as the likeliest to last, of the forms that were calculated.", "search": "Molecules were added one at a time, from 333 starts in all, which the potential PET-MAD (PET-MAD-S 1.6, learned from r²SCAN without spin), with D3(BJ) added, relaxed and ranked. In that search each took the lowest site that was left, and the earlier ones kept theirs, though DFT may have preferred other sites at each coverage. The best were also annealed from 450 K with a second learned potential. At each listed coverage DFT took a few steps from the best few of each search, and relaxed the lowest. A lower packing may exist."}, "known_errors": ["This method's transition states missed our check against measurements: r²SCAN+rVV10 put 18 of 19, mostly of small molecules on silicon and metals, lower against the gas than experiments do, and was off by 0.38 eV on average (76% of their mean size, or 3.7 decades in a rate at 250 °C), and rev-vdW-DF2 by 0.30 eV (59%). A second check judged r²SCAN+rVV10's mean errors by pass marks that we fixed beforehand. Its measurements are mostly of small molecules, and its desorptions mostly of weakly bound ones, near 200 K. The 55 free-energy barriers to desorption from metals were 22% off, mostly too high, which passes, but is no better than guessing one value for all (rev-vdW-DF2 was 30% off, mostly too low, and misses). Without Au and Ag r²SCAN+rVV10's error is 32%, which would miss. The 31 on bare oxides and graphite were 18% off, which passes (rev-vdW-DF2 was 29% off, and misses). The 20 prefactors of desorption were 1.5 decades off, mostly too high, which only just passes, but is no better than guessing one value for all. The 16 free-energy barriers to a first reaction on metals were 26% off, mostly too low, which misses (rev-vdW-DF2 was 26% off, mostly too low, and misses). The 14 free-energy barriers to a layer's decomposition on metals were 51% off, mostly too high, which misses, and is no better than guessing one value for all (rev-vdW-DF2 was 50% off, and misses). The worst was four times too high, in a perfect layer that left its fragments no free site, and 3 more layers gave no value. The 10 chances that a precursor reacts at a collision were 4.2 decades off, too high in 8, which misses, and is no better than guessing one value for all (rev-vdW-DF2 was 4.0 decades off, too high in 8, and misses). About half of those references are our estimates from the dose that saturates a face, whereas the calculation is for its best site. The 12 chances that H₂ or CH₄ reacts at a collision with a metal were 1.6 decades off, too high in 12, which passes (rev-vdW-DF2 was 1.0 decades off, too high in 10, and passes). The 43 full layers' densities were 27% off, which misses. On metals the outcome was right for 42 of 43 molecules that react on heating, and 18 of 27 that leave whole, which misses. Another 5 of its slowest cases hadn't ended. No rate was checked for a precursor of Mo, Ru or Hf, on a native oxide, or for any precursor on a layer.", "Of 30 random early layers that were searched again, twice as hard and from another seed, 28 (nine on conductors) were compared in r²SCAN+rVV10, as the other two had since been given another form. The full layer's count changed in 10 (36%), by one molecule in seven and by two in three, so its density is rough. At the same coverage the mean energy of adding moved by 0.05 eV on average (4% of its mean size), either way. The first molecule's moved by over 0.1 eV in five, and by 0.69 eV (32%) at most.", "This is one patch of 1.1 nm² of one glass, whose sites differ from each other and from other patches'.", "Every molecule takes one form, that of the first on the clean face, and counts only if it lies about as close to the face as that. Later reactions, such as further bonds to the face or cross-links, are left out, as are the barriers to adding each molecule. The cell holds a whole number of molecules, so the density comes in steps of 0.90 per nm². A real layer has disorder and gaps that so small a cell can't show.", "Energies are electronic ones, extrapolated to no smearing, with no zero-point, thermal or entropy terms and no spin–orbit coupling. They hold for this slab and coverage, and the slab's size wasn't varied for this case.", "These are calculated steps on ideal slabs, and no forecast of whether or where a film grows, even where the methods agree. A rule that we built on such steps called 22 of 50 published cases of selective deposition rightly (44%), where always saying “no selectivity” gets 25.", "The Al₂O₃ slab isn't in its lowest form. The values here count from the slab as it was prepared, unless they say otherwise."], "coverages": {"about": "An energy of adding is the equation's, for each molecule that was added since the row before, and is negative where that is favourable. Heights are those of each molecule's top atom above the clean face's four highest heavy atoms. The hidden share and the widest opening (a circle's diameter) are of the molecules' van der Waals spheres, seen from straight above. The spacing is the mean distance to the nearest molecule's foot. Charges are Bader's, for each molecule's largest fragment. All but the energies are r²SCAN+rVV10's.", "in_order": [{"molecules": 0, "per_nm2": 0.0, "protons_on_the_face": {"O–H": 8}, "dipole_e_Å": -0.24, "levels_from_the_vacuum_eV": {"highest_filled": -6.72, "lowest_empty": -2.13}}, {"molecules": 1, "per_nm2": 0.9, "energy_of_adding_eV": {"r²SCAN+rVV10": -0.38, "rev-vdW-DF2": -0.33, "optB88-vdW": -0.49, "HSE06-D3(BJ)": -0.46, "ωB97M-V": -0.44}, "bonds_to_the_face": {"Si–O": {"for_each_molecule": 1.0, "mean_Å": 1.62}}, "heights_Å": [3.7], "spacing_Å": 10.4, "hidden_share": 0.26, "widest_opening_Å": 8.4, "charge_e": 0.83, "protons_on_the_face": {"O–H": 7}, "dipole_e_Å": -0.26, "levels_from_the_vacuum_eV": {"highest_filled": -6.5, "lowest_empty": -2.16}}, {"molecules": 2, "per_nm2": 1.8, "bonds_to_the_face": {"Si–O": {"for_each_molecule": 1.0, "mean_Å": 1.62}}, "heights_Å": [3.4, 3.6], "spacing_Å": 5.4, "hidden_share": 0.54, "widest_opening_Å": 4.9, "charge_e": 0.83, "protons_on_the_face": {"O–H": 6}, "dipole_e_Å": -0.27, "levels_from_the_vacuum_eV": {"highest_filled": -6.54, "lowest_empty": -2.17}}, {"molecules": 3, "per_nm2": 2.7, "is": "the full layer", "bonds_to_the_face": {"Si–O": {"for_each_molecule": 1.0, "mean_Å": 1.64}}, "heights_Å": [3.5, 3.6, 3.7], "spacing_Å": 4.9, "hidden_share": 0.76, "widest_opening_Å": 3.3, "charge_e": 0.84, "protons_on_the_face": {"O–H": 5}, "dipole_e_Å": -0.2, "levels_from_the_vacuum_eV": {"highest_filled": -6.35, "lowest_empty": -2.04}}, {"molecules": 4, "per_nm2": 3.6, "is": "one more than the full layer", "bonds_to_the_face": {"Si–O": {"for_each_molecule": 1.0, "mean_Å": 1.65}}, "heights_Å": [3.5, 3.6, 3.7, 3.9], "spacing_Å": 4.6, "hidden_share": 0.95, "widest_opening_Å": 1.6, "charge_e": 0.84, "protons_on_the_face": {"O–H": 4}, "dipole_e_Å": -0.28, "levels_from_the_vacuum_eV": {"highest_filled": -6.3, "lowest_empty": -2.16}}]}, "full_layer": {"criterion": "By our own criterion the layer is full once further molecules would each gain over 0.5 eV less than the first, on average. That is the least limit that we use.", "molecules": 3, "per_nm2": 2.7, "count_by_each_method_among_the_listed_coverages": {"r²SCAN+rVV10": 3, "rev-vdW-DF2": 3, "optB88-vdW": 3, "HSE06-D3(BJ)": 3, "ωB97M-V": 3}}, "values": [{"quantity": "the energy of adding the first molecule", "eV": {"r²SCAN+rVV10": -0.38, "rev-vdW-DF2": -0.33, "optB88-vdW": -0.49, "HSE06-D3(BJ)": -0.46, "ωB97M-V": -0.44}, "agreement": "The slab's 5 methods with dispersion agree on the sign, and span 0.16 eV, or 42% of r²SCAN+rVV10's value."}, {"quantity": "the mean energy of adding a molecule, up to the full layer", "eV": {"r²SCAN+rVV10": -0.36, "rev-vdW-DF2": -0.29, "optB88-vdW": -0.49, "HSE06-D3(BJ)": -0.43, "ωB97M-V": -0.45}, "agreement": "The slab's 5 methods with dispersion agree on the sign, and span 0.20 eV, or 56% of r²SCAN+rVV10's value."}], "structure": {"about": "The full layer as r²SCAN+rVV10 relaxed it, in Å, without the hydrogens on carbon. The vacuum lies along +z.", "cell_in_the_plane": [[10.36, 0.0], [-0.07, 10.7]], "molecules": ["Si 11.42 2.06 18.03; C 11.15 1.35 19.75; C 12.10 0.70 16.95; C 12.63 3.47 18.20", "Si 3.03 7.73 18.10; C 1.30 7.06 18.37; C 4.32 6.38 18.14; C 3.40 8.91 19.51", "Si 6.74 1.81 17.92; C 5.05 1.07 17.70; C 7.56 0.94 19.35; C 6.70 3.64 18.18"], "atoms_of_the_face_that_they_are_bonded_to": "O 7.60 1.52 16.51; O 10.04 2.58 17.35; O 3.08 8.52 16.69"}, "run_times": ["search for a layer's packing with the learned potential PET-MAD and D3(BJ), 5 runs (124 to 176 atoms): 345 to 883 s each on 32 vCPUs (AMD EPYC).", "r²SCAN+rVV10 relaxation, with the learned potential PET-MAD choosing the steps, 3 runs (111 to 135 atoms): 19 to 87 s each on 16 vCPUs (AMD EPYC).", "r²SCAN+rVV10 single point, with a search for lower electronic states, 7 runs (111 to 159 atoms): 44 to 72 s each on 16 vCPUs (AMD EPYC).", "anneals by molecular dynamics, and relaxations with a learned potential, and not DFT, 4 runs (123 to 159 atoms): 118 to 186 s each on one shared H100.", "r²SCAN+rVV10 start of a relaxation, with the learned potential PET-MAD choosing the steps, 20 runs (123 to 159 atoms): 35 to 73 s each on 16 vCPUs (AMD EPYC, Intel Xeon).", "r²SCAN+rVV10 relaxation of a molecule in the DFT code, with the learned potential PET-MAD choosing the steps, 2 runs (2 to 14 atoms): 21 to 30 s each on 8 vCPUs (AMD EPYC).", "r²SCAN+rVV10 single point of a molecule in the DFT code, with a search for lower electronic states, 2 runs (2 to 14 atoms): 26 to 36 s each on 8 vCPUs (AMD EPYC, Intel Xeon).", "search for a layer's weakest molecule with the learned potential PET-MAD and D3(BJ) (150 atoms): 118 s on 16 vCPUs (AMD EPYC).", "rev-vdW-DF2 single point, with a search for lower electronic states, 6 runs (111 to 159 atoms): 27 to 62 s each on 16 vCPUs (AMD EPYC, Intel Xeon).", "optB88-vdW single point, with a search for lower electronic states, 6 runs (111 to 159 atoms): 27 to 65 s each on 16 vCPUs (AMD EPYC).", "HSE06-D3(BJ) single point, with a search for lower electronic states, 6 runs (111 to 159 atoms): 12 to 18 s each on one H200.", "ωB97M-V single point, with a search for lower electronic states, 5 runs (111 to 147 atoms): 19 to 30 s each on one H200.", "ωB97M-V single point, with a search for lower electronic states (159 atoms): 22 s on one H100.", "rev-vdW-DF2 single point of a molecule in the DFT code, with a search for lower electronic states, 2 runs (2 to 14 atoms): 20 to 26 s each on 8 vCPUs (AMD EPYC).", "optB88-vdW single point of a molecule in the DFT code, with a search for lower electronic states, 2 runs (2 to 14 atoms): 24 to 32 s each on 8 vCPUs (AMD EPYC, Intel Xeon).", "HSE06-D3(BJ) single point of a molecule in the DFT code, with a search for lower electronic states, 2 runs (2 to 14 atoms): 30 to 32 s each on 8 vCPUs (AMD EPYC, Intel Xeon).", "ωB97M-V single point of a molecule in the DFT code, with a search for lower electronic states, 2 runs (2 to 14 atoms): 46 to 75 s each on 8 vCPUs (AMD EPYC)."]}